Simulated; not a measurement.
{"formula": "Mg2Ag8Sn", "space_group": "C2/m", "property": "plasma frequency and Fermi velocity", "method": {"name": "r²SCAN", "program": "The DFT code and BoltzTraP2 26.3.1", "known_error": "In our tests on 28 metals, its plasma frequencies missed the measured ones by 13% in the median and were mostly too high, most of all in the magnets Fe and FeSn, at 1.7 and 2.6 times the measured."}, "notes": ["BoltzTraP2 interpolated the bands from 13301 irreducible k-points. The sums over the Fermi surface are at 300 K, without spin–orbit coupling. The plasma frequency is Drude's, unscreened. All electrons are taken to have one mean free path λ, which isn't calculated. Correlations that make electrons heavier are left out.", "The remaining notes are on the crystal's structure and ground state.", "r²SCAN puts grey tin, the reference for Sn, about 0.1 eV per atom too far below white tin, the metal (against the real difference in Mehl et al., arXiv:2010.07168). So a metal's formation energy can be about 0.1 eV too high for each Sn atom, as our fit to measured intermetallics also finds, with a wide scatter. That changes its energy above the hull only where elemental Sn is a competing phase."], "structure": {"cell": {"a": 14.874, "b": 4.211, "c": 6.569, "beta": 105.5}, "sites": [["Mg", "4i", 0.2776, 0, 0.3515], ["Ag", "4i", 0.0944, 0, 0.4555], ["Ag", "4i", 0.1811, 0, 0.9073], ["Ag", "4i", 0.3571, 0, 0.81], ["Ag", "4i", 0.4571, 0, 0.2792], ["Sn", "2a", 0, 0, 0]], "relaxed_in": "r²SCAN", "starting_structure": "a calculated one from the Alexandria database"}, "values": {"plasma_frequency_eV": 6.43, "rms_fermi_velocity_1e5_m_per_s": 10.3, "resistivity_times_mean_free_path_1e-16_ohm_m2": 12.9, "lowest_plasma_frequency_eV": 6.03, "highest_plasma_frequency_eV": 6.64, "resistivity_times_mean_free_path_along_best_axis_1e-16_ohm_m2": 12.2, "resistivity_times_mean_free_path_along_worst_axis_1e-16_ohm_m2": 14.2}, "ground_state": {"method": "r²SCAN", "program": "dft", "energy_above_hull_meV_per_atom": 27, "magnetic_order": "none"}, "notes_on_the_results": {"notes": ["The plasma frequency is 6.64 eV at 14° from the normal to the ab plane, 6.59 along b and 6.03 at 14° from a, with a root mean square of 6.43. On their own k-mesh, these sums have 0.27 states per eV and atom at the Fermi level.", "The resistivity times λ is 12.2 × 10⁻¹⁶ Ω m² at 19° from the normal to the ab plane, 12.4 along b and 14.2 at 19° from a, with a harmonic mean of 12.9."]}, "run_times": {"this_property": ["r²SCAN single point with band energies, 35 runs (11 atoms, 240 k-points): from 10 s (bands at 314 k-points) to 76 s (bands at 831 k-points) on 16 vCPUs, summing to 16 min.", "BoltzTraP2, band interpolation and Boltzmann transport, 4 runs (11 atoms): from 11 s (6 bands, 109 irreducible k-points) to 33 s (7 bands, 2,378 irreducible k-points) on 4 vCPUs (Intel Xeon), summing to 69 s.", "BoltzTraP2, band interpolation and Boltzmann transport, 2 runs (11 atoms, 7 bands): 2.7 min (5,878 irreducible k-points) and 7.5 min (13,301 irreducible k-points) on 32 vCPUs (AMD EPYC).", "Together these used 9.9 vCPU-hours."]}}